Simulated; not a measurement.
{"formula": "KNaS", "space_group": "Pnma", "property": "point defect", "of": {"defect": "Sr on K's site"}, "method": {"name": "HSE06 supercell at one k-point, with the atoms held where r²SCAN left them after a search in PBEsol, and corrected for its size", "program": "VASP 6.6.1, with our DFT code for the band gap and the permittivities, and pydefect 0.10.1 for the correction"}, "notes": ["Charges from +1 to −1 were calculated, in a supercell of 48 atoms whose images lie 11.4 Å apart. There, at one mean-value k-point, away from Γ, VASP relaxed ten defect structures with PBEsol, and then, with r²SCAN, the best at each charge that the defect held. A relaxation stops, often at its first step in the second functional, once it is predicted to gain under 4 meV more in the first or 8 meV in the second, and that gain is counted. One that runs out of steps may have up to 50 meV left. The size correction (after Kumagai and Oba) uses a static permittivity of 7.4 to 8.1 by axis.", "Only the nearest neighbours are listed, so longer bonds may be left out.", "The remaining notes are on the crystal's structure and ground state.", "The gap in r²SCAN is typically 20 to 30% too narrow, by our tests."], "caution": "Some of these results are doubtful; see the notes after them.", "structure": {"cell": {"a": 7.783, "b": 4.632, "c": 8.297}, "sites": [["K", "4c", 0.0121, 0.25, 0.1845], ["Na", "4c", 0.146, 0.25, 0.5757], ["S", "4c", 0.282, 0.25, 0.8953]], "relaxed_in": "r²SCAN", "starting_structure": "a calculated one from the Materials Project"}, "values": {"host_band_gap_eV": 3.62, "stable_charges": [1, 0], "further_charges_may_be_stable": true, "transition_levels": [{"charges": "+1/0", "above_valence_band_eV": 3.54, "below_conduction_band_eV": 0.07, "kind": "shallow donor"}]}, "ground_state": {"method": "r²SCAN", "program": "our DFT code", "energy_above_hull_meV_per_atom": 0, "magnetic_order": "none"}, "notes_on_the_results": {"notes": ["VASP then ran HSE06 on two of the defect's structures and on the perfect cell, with the atoms held. Those are the states that were stable in r²SCAN or might become so, and the hybrid hasn't tested any other charge. The valence-band top is the perfect cell's highest level, moved by r²SCAN's step from its k-point to the true top, and the gap of 3.6 eV is HSE06's by our DFT code.", "As the Fermi level rises through the gap, the defect's charge goes from +1 to 0. (+1/0) is shallow: no deeper state of its electron was found, and a hydrogen-like model with a calculated band mass of 0.32 free-electron masses binds it by roughly 0.073 eV. No negative state was found to be stable in the gap.", "Counting from the valence-band top, the study from r²SCAN's energies, in the same gap, has (+1/0) shallow, about 0.073 eV from the conduction-band bottom by a hydrogen-like model.", "At a charge of +1, it has 5 S at 2.99 to 3.13 Å, 6 Na at 3.36 to 3.71 Å and 2 K at 3.97 Å, where K had 5 S at 3.19 to 3.32 Å, 6 Na at 3.29 to 3.64 Å and 2 K at 3.84 Å.", "In HSE06 some of the charge is in a band at a charge of 0, so that state is left out.", "At a charge of −1 the extra electrons spread widely from each of the search's usual starting structures that settled in PBEsol, whose conduction band lies too low. So four distorted starting structures were relaxed again at a k-point where that band lies 0.77 eV higher. None gave a settled structure with those electrons localised in the gap. A DX centre isn't ruled out.", "These further numbers aren't settled. A state at a charge of 0 isn't counted, since some of the charge is in a band. If it is counted, then by HSE06's own states, at +1 and 0, (+1/0) lies 0.27 eV inside the conduction band. The energy of so spread an electron depends on the cell. At its one k-point, the perfect crystal's lowest empty level lies 0.65 eV above the conduction-band bottom, and the electron gains up to 0.11 eV by exchange with itself.", "A shallow level's depth isn't the hybrid's own, since the model takes its mass and permittivity from the study in r²SCAN. HSE06 often makes so wide a gap too narrow, by a few tenths of an eV or, in the widest, by over 2 eV, so levels may lie further from one edge or both than is given, and one just inside the true gap may be missed."], "on_the_method": {"known_error": "Twenty donors' levels were 0.13 eV from measured ones on average, but the eight deeper than 0.1 eV were 0.3 off and the worst 1.2."}}, "run_times": {"this_property": ["Our DFT code, r²SCAN single point (12 atoms, 45 k-points): 6 s on 4 vCPUs (Intel Xeon Platinum 8488C).", "Our DFT code, HSE06 single point (12 atoms, 16 k-points): 25 s on 16 vCPUs (Intel Xeon).", "Our DFT code, r²SCAN single point with band energies (12 atoms, 72 k-points, bands at 4 k-points): 12 s on 4 vCPUs (Intel Xeon).", "Our DFT code, r²SCAN DFPT Γ-point phonons, permittivity and Born charges with their ground state (12 atoms, 45 k-points, further k-points of its own for the field's response): 42 s on 4 vCPUs (AMD EPYC 9R45).", "pydefect, finite-size charge corrections, 10 runs: 2 to 3 s each on 4 vCPUs, summing to 26 s.", "Its runs, timed or not, include those on the perfect crystal, and the semilocal search for the defect's structures."]}}